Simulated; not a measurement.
{"what": "Modifying a surface, as before an etch: added Cl, on bare Pd(110)", "coverage": "16 Cl atoms in the cell, which is 18.7 per nm², or 2 for each (1×1) cell of the unreconstructed face", "series": "The coverage changes, through 1, 2, 4, 6, 8, 12 and 16 in the cell.", "method": "Plane-wave PAW DFT in our DFT code, with a smooth cutoff centred on 570 eV, a shifted 3×4 mesh, a dipole correction, and Gaussian smearing of 0.2 eV, extrapolated to zero. Slabs and gases were relaxed in r²SCAN+rVV10. RPBE and rev-vdW-DF2 are single points on the r²SCAN+rVV10 structures and lattice, and of those only rev-vdW-DF2 has dispersion. The cell keeps the untreated lattice, so a modified layer can be strained. Energies have no zero-point, thermal or spin–orbit terms, and none is a barrier. Each slab's energy had a search for lower electronic states, spin-polarised ones included. Each gas is the lowest of a few shapes, in each functional's own lowest spin, which needn't be the measured ground state.", "starting_surface": "Pd₆₄, over 85.6 Å². The slab was cut from the bulk crystal, with 8 atomic layers. The lowest 3 are held at the bulk's places.", "search": "Basin hopping with short anneals, on the learned potentials PET-MAD-XS and PET-MAD-S (1.6), which have no spin, tried 23,887 structures, with the added atoms on the surface, in its bonds and beneath it. From the lowest, 400 more were tried on another learned potential. In at least one round the lowest there didn't count, as part of its layer had come off or stood too high. The lowest structures on like materials were also tried here, first on a learned potential. The surface's own atoms could move, but none was added or lost. A structure didn't count if a molecule had come off, if two like added atoms had bonded, if one lay among the held atoms, or if it stood over 6 Å above the starting top. DFT calculated 20 of them and relaxed 8, with PET-MAD-S choosing the optimiser's steps. The lowest in this cell needn't be the real surface's form, nor one that it can reach.", "known_errors": "This kind's check against measurements passed for structures, and missed for energies and levels. In r²SCAN+rVV10, 25 bond lengths of adatoms on metals, Si and Ge were off by a mean 1.3% (0.03 Å), and the commonest site was right in all 30 layers, though for I on Ni(100) the lowest structure was a rebuilt one, and not the measured overlayer. It overbound H, O, Cl and I on metals by a mean 12% of the bond to the free atom (0.41 eV in 14 cases, against a mark of 8%), and by 28% in the four with a halogen. On those 14, rev-vdW-DF2 erred by 12% and RPBE by 5%. They take the lowest calculated coverage, which can be below the measured one. In r²SCAN+rVV10, eight changes of a work function, ionisation energy or electron affinity were off by a mean 38% (0.51 eV, against a mark of 25%), and 11 of 12 measured signs were right. The largest error was 87% (2.6 eV), for O on diamond, where the search found a rebuilt layer that the real surface needn't have. Against nine measured enthalpies of reactions among main-group gases, the bare electronic energies were off by a mean 2% (0.16 eV) in r²SCAN+rVV10, 8% in RPBE, 5% in rev-vdW-DF2 and 2% in HSE06. Against four of tungsten's fluorides, which also lack spin–orbit coupling, r²SCAN+rVV10 overbound by a mean 7% (0.9 eV). Removal energies haven't been checked against measurements, and aren't etch rates. They can jump by several eV between coverages, with how well the hole heals. Of about 1,600 whose remaining atoms another calculation also reached, a fifth were over 10% lower with the rest in its lowest known form. RPBE's removal energies can be far below the others'. In one test each on Si, TiN and HfO₂, relaxing the slabs in RPBE at its own volume raised them by 1, 5 and 19% (up to 0.65 eV), which closed under a fifth of that difference. A second search, twice as hard and from another seed, ended over 0.05 eV a cell above or below the first in 3 of 78 plain overlayers, and in 33 of 76 rebuilt layers. Those 33 differed by a median 3% of the mean reaction energy (0.04 eV), and four by over 10%. On the same structures and one k-point, VASP differed from our DFT code by a mean 0.7% in both 173 reaction energies (0.01 eV) and 100 removal energies (0.03 eV). Lower structures can still have been missed. A rebuilt layer's shift of levels depends on the structure that its search ended in, which all the methods share. In 76 such layers a second search moved it by a mean 22% (0.24 eV) in r²SCAN+rVV10, and by up to 2 eV, with a change of sign. It moved 78 plain overlayers' shifts by a mean 4%, and seven of those by 0.05 to 0.5 eV.", "doubts": ["Some of these results are doubtful; see the notes after them."], "lowest_structure_in_r²SCAN+rVV10": "Back bonds broken in the cell: 44. Added atoms that lie beneath a neighbour: 8. Atoms other than H, N, O, S and halogens that lie over 1.2 Å from the starting places that they best match: 8 Pd (up to 4.7 Å; 6 lifted by over 1.5 Å, and at most 4.0). With so many moved, another matching of the atoms could give far fewer broken and new bonds. New bonds among the surface's own atoms: 2 Pd–Pd.", "reaction_energies_eV (negative is downhill)": [{"reaction": "1/2 Cl₂(g) → Cl(surface)", "mean_from_the_starting_surface": {"r²SCAN+rVV10": -1.35, "RPBE": -0.76, "rev-vdW-DF2": -1.17}, "methods_on_its_sign": "they agree", "mean_from_12_to_16_in_the_cell": {"r²SCAN+rVV10": -0.95, "RPBE": -0.39, "rev-vdW-DF2": -0.79}}, {"reaction": "Cl(g) → Cl(surface)", "mean_from_the_starting_surface": {"r²SCAN+rVV10": -2.66, "RPBE": -2.06, "rev-vdW-DF2": -2.58}, "methods_on_its_sign": "they agree"}, {"reaction": "HCl(g) → Cl(surface) + 1/2 H₂(g)", "mean_from_the_starting_surface": {"r²SCAN+rVV10": -0.39, "RPBE": 0.14, "rev-vdW-DF2": -0.31}, "methods_on_its_sign": "they disagree, though the two with dispersion agree"}], "taking_off_an_atom": {"about": "The energy to take one atom of the surface into the gas, alone or with ligands from within 5 Å. PET-MAD-S ranked up to 12 unlike atoms that have enough within that reach, mostly with only their own and the nearest others, and DFT relaxed what the easiest of those left behind. That had no further search, so each value is an upper bound on its reaction's energy in this cell. A lone atom was taken from a modified site. Bonds and moves are net changes, since a like atom can drop into the hole. Only these products were tried.", "from_this_surface": [{"leaves_as": "Pd(g)", "its_unpaired_electrons_in_r²SCAN+rVV10": 0, "energy_eV": {"r²SCAN+rVV10": 4.35, "RPBE": 2.87, "rev-vdW-DF2": 3.91}, "methods_on_the_sign": "they agree", "bonds_cut": {"Pd–Pd": 2, "Pd–Cl": 4}, "net_bonds_gained_by_the_rest": {"Pd–Cl": 1}, "atoms_tried": 3, "largest_move_of_the_rest_Å": 0.8, "doubts": ["Some of these results are doubtful; see the notes after them."], "notes_on_the_results": {"doubts": ["It's magnetic in r²SCAN+rVV10 (23.8 μB over all atoms) but hardly or not at all in RPBE, so that may be r²SCAN's known excess of magnetism.", "In r²SCAN+rVV10 the program warned of: unconfirmed state.", "In RPBE the program warned of: unconfirmed state.", "In rev-vdW-DF2 the program warned of: unconfirmed state."]}}, {"leaves_as": "PdCl₂(g)", "its_unpaired_electrons_in_r²SCAN+rVV10": 2, "energy_eV": {"r²SCAN+rVV10": 4.29, "RPBE": 2.29, "rev-vdW-DF2": 3.97}, "methods_on_the_sign": "they agree", "bonds_cut": {"Pd–Cl": 4, "Pd–Pd": 1}, "net_bonds_gained_by_the_rest": {"Pd–Cl": 2}, "its_ligands": "It had 2 of its 2 ligands already.", "atoms_tried": 3, "largest_move_of_the_rest_Å": 1.56, "doubts": ["Some of these results are doubtful; see the notes after them."], "notes_on_the_results": {"doubts": ["It's magnetic in r²SCAN+rVV10 (24.2 μB over all atoms) but hardly or not at all in RPBE, so that may be r²SCAN's known excess of magnetism.", "In r²SCAN+rVV10 the program warned of: unconfirmed state.", "In RPBE the program warned of: unconfirmed state.", "In rev-vdW-DF2 the program warned of: unconfirmed state."]}}], "from_the_starting_surface": [{"leaves_as": "Pd(g)", "its_unpaired_electrons_in_r²SCAN+rVV10": 0, "energy_eV": {"r²SCAN+rVV10": 4.77, "RPBE": 3.22, "rev-vdW-DF2": 4.26}, "methods_on_the_sign": "they agree", "bonds_cut": {"Pd–Pd": 7}, "atoms_tried": 3, "largest_move_of_the_rest_Å": 0.07, "doubts": ["Some of these results are doubtful; see the notes after them."], "notes_on_the_results": {"doubts": ["It's magnetic in r²SCAN+rVV10 (25.8 μB over all atoms) but hardly or not at all in RPBE, so that may be r²SCAN's known excess of magnetism.", "In r²SCAN+rVV10 the program warned of: unconfirmed state.", "In RPBE the program warned of: unconfirmed state.", "In rev-vdW-DF2 the program warned of: unconfirmed state."]}}]}, "the_modified_layer": {"about": "All in r²SCAN+rVV10, as means over each group. For the surface's own atoms, two numbers are the values before and after the modification. Bonds are judged by distance. A back bond joins two of the starting surface's atoms, other than H and terminal groups, and counts as broken once it's 25% longer or another atom has gone into it. ICOHP (more negative for a stronger covalent bond, and not a bond energy) and the bond order ICOBI come from our DFT code's own, still provisional projection, and compare only between bonds of the same elements. Bader's charges are left out where their basins are in doubt. Löwdin's depend on the projection, and show only trends.", "added_atoms": [{"atoms": "8 Cl, bonded to 3 Pd, with at least one of those over 0.6 Å above it", "height_over_those_Å": 0.08, "Bader_charge_e": -0.39, "Löwdin_charge_e": -0.23, "Cl–Pd": {"length_Å": 2.409, "range_Å": [2.32, 2.58], "ICOHP_eV": -1.86, "ICOBI": 0.27}}, {"atoms": "8 Cl, bonded to 2 Pd", "height_over_those_Å": 0.88, "Bader_charge_e": -0.36, "Löwdin_charge_e": -0.26, "Cl–Pd": {"length_Å": 2.34, "ICOHP_eV": -2.4, "ICOBI": 0.39}}], "lowest_and_highest_added_atom_over_the_starting_top_Å": [0.86, 4.23], "mean_distance_to_the_nearest_like_added_atom_Å": {"Cl": 3.22}, "the_surface's_atoms": [{"atoms": "4 Pd, bonded to 1 Cl of the added atoms", "rise_Å": -0.09, "Bader_charge_e": [0.0, 0.12], "change_of_Löwdin_charge_e": 0.08, "size_of_the_Hirshfeld_moment_μB": [0.41, 0.36], "back_bonds_an_atom": {"before": 11.0, "kept": 7.0, "broken": 4.0}, "kept_back_bonds": {"to": "Pd", "length_Å": [2.77, 2.723], "ICOHP_eV": [-0.83, -0.98], "ICOBI": [0.135, 0.174]}}, {"atoms": "2 Pd, bonded to 2 Cl of the added atoms", "rise_Å": 0.09, "Bader_charge_e": [0.0, 0.17], "change_of_Löwdin_charge_e": 0.12, "size_of_the_Hirshfeld_moment_μB": [0.41, 0.34], "back_bonds_an_atom": {"before": 11.0, "kept": 7.0, "broken": 4.0}, "kept_back_bonds": {"to": "Pd", "length_Å": [2.77, 2.789], "ICOHP_eV": [-0.83, -0.89], "ICOBI": [0.135, 0.163]}}, {"atoms": "2 Pd, bonded to 4 Cl of the added atoms", "rise_Å": 1.19, "Bader_charge_e": [-0.02, 0.54], "change_of_Löwdin_charge_e": 0.4, "size_of_the_Hirshfeld_moment_μB": [0.42, 0.31], "back_bonds_an_atom": {"before": 7.0, "kept": 1.0, "broken": 6.0, "new": {"Pd": 1.0}}, "kept_back_bonds": {"to": "Pd", "length_Å": [2.694, 2.625], "ICOHP_eV": [-1.0, -1.09], "ICOBI": [0.196, 0.195]}}, {"atoms": "6 lifted Pd, bonded to 4 Cl of the added atoms", "rise_Å": 3.07, "Bader_charge_e": [-0.02, 0.65], "change_of_Löwdin_charge_e": 0.46, "size_of_the_Hirshfeld_moment_μB": [0.42, 0.02], "back_bonds_an_atom": {"before": 7.0, "kept": 0.7, "broken": 6.3, "new": {"Pd": 0.3}}, "kept_back_bonds": {"to": "Pd", "length_Å": [2.751, 3.032], "ICOHP_eV": [-1.0, -0.52], "ICOBI": [0.192, 0.08]}}], "broken_back_bonds_in_the_cell": 44, "the_cell's_net_and_summed_absolute_moments_μB": {"before": [26.63, 26.7], "after": [22.28, 24.1]}}, "levels_eV": {"work_function_before_and_after": {"r²SCAN+rVV10": [4.75, 5.93], "RPBE": [4.56, 5.66], "rev-vdW-DF2": [5.04, 5.97]}, "its_change": {"r²SCAN+rVV10": 1.18, "RPBE": 1.11, "rev-vdW-DF2": 0.93}}, "other_structures": {"others_that_r²SCAN+rVV10_relaxed_to_within_0.01_to_0.2_eV_a_cell": 2}, "structure": {"about": "Relaxed in r²SCAN+rVV10, in Cartesian Å, and without its 40 deepest atoms.", "cell": [[11.004, 0.0, 0.0], [0.0, 7.781, 0.0], [0.0, 0.0, 29.0]], "added": ["Cl 4.56 1.76 15.79", "Cl 10.06 5.65 15.79", "Cl 9.20 2.20 15.78", "Cl 3.70 6.09 15.78", "Cl 6.60 4.26 15.71", "Cl 1.10 0.37 15.71", "Cl 1.66 3.58 15.71", "Cl 7.16 7.47 15.71", "Cl 10.00 5.54 12.54", "Cl 4.49 1.64 12.54", "Cl 9.26 2.28 12.54", "Cl 3.76 6.17 12.54", "Cl 6.48 4.32 12.41", "Cl 0.98 0.43 12.41", "Cl 1.77 3.50 12.41", "Cl 7.27 7.39 12.41"], "others": ["Pd 6.88 1.98 15.59", "Pd 1.38 5.87 15.59", "Pd 8.69 6.62 14.13", "Pd 3.19 2.73 14.13", "Pd 10.57 1.21 14.13", "Pd 5.07 5.11 14.13", "Pd 1.38 5.85 12.74", "Pd 6.88 1.96 12.74", "Pd 1.38 1.95 10.39", "Pd 6.88 5.84 10.39", "Pd 9.66 5.82 10.21", "Pd 4.16 1.93 10.21", "Pd 9.60 1.96 10.21", "Pd 4.09 5.85 10.21", "Pd 1.38 5.83 10.12", "Pd 6.88 1.94 10.12", "Pd 0.01 0.04 8.92", "Pd 5.51 3.93 8.92", "Pd 8.24 7.74 8.92", "Pd 2.74 3.85 8.92", "Pd 8.25 3.92 8.90", "Pd 2.75 0.03 8.90", "Pd 0.00 3.86 8.90", "Pd 5.51 7.75 8.90"]}, "second_code": {"method": "r²SCAN+rVV10 single points on the same structures, in our DFT code and in VASP (600 eV), in eV. Both use one k-point, so they compare the codes and aren't converged values.", "1/2 Cl₂(g) → Cl(surface)": {"our DFT code": -1.35, "VASP": -1.35}}, "notes_on_the_results": {"doubts": ["It's magnetic in r²SCAN+rVV10 (24.1 μB over all atoms) but hardly or not at all in RPBE, so that may be r²SCAN's known excess of magnetism.", "In r²SCAN+rVV10 the program warned of: unconfirmed state.", "In RPBE the program warned of: unconfirmed state.", "In rev-vdW-DF2 the program warned of: unconfirmed state.", "Of the starting surface: It's magnetic in r²SCAN+rVV10 (26.7 μB over all atoms) but hardly or not at all in RPBE, so that may be r²SCAN's known excess of magnetism.", "Of the starting surface: In r²SCAN+rVV10 the program warned of: unconfirmed state.", "Of the starting surface: In RPBE the program warned of: unconfirmed state.", "Of the starting surface: In rev-vdW-DF2 the program warned of: unconfirmed state."]}, "run_times": ["r²SCAN+rVV10 relaxation of the starting surface in our DFT code, with other functionals' single points (64 atoms): 3,912 s on 16 vCPUs (AMD EPYC).", "r²SCAN+rVV10 relaxations of a gas in our DFT code, with other functionals' single points, 6 runs (1 to 3 atoms): 29 to 2,171 s each on 8 vCPUs (AMD EPYC).", "relaxations with the treatment undone, on the learned potential PET-MAD-S (1.6): 21 s on 32 vCPUs (AMD EPYC).", "r²SCAN+rVV10 relaxations of the surfaces that products leave behind, in our DFT code, with other functionals' single points, 2 runs (63 to 77 atoms): 1,383 to 4,199 s each on 32 vCPUs (AMD EPYC).", "basin hopping on the learned potentials PET-MAD-XS and PET-MAD-S (1.6), 2 runs (80 atoms): 2,067 to 2,501 s each on 16 vCPUs (Intel Xeon).", "relaxations with a learned potential, and not DFT, 3 runs (80 atoms): 2 to 30 s each on one shared H100.", "r²SCAN+rVV10 relaxations of a coverage's candidates in our DFT code, with other functionals' single points (80 atoms): 8,369 s on 32 vCPUs (AMD EPYC).", "single point with r²SCAN+rVV10 in our DFT code, 2 runs (64 to 80 atoms): 561 to 840 s each on 16 vCPUs (AMD EPYC)."]}